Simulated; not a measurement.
{"formula": "C4H12N14O2", "space_group": "P2_1/c", "property": "spin–orbit splittings at the band edges", "method": {"name": "r²SCAN with spin–orbit coupling", "program": "dft", "known_error": "In our tests on 11 semiconductors with no atom heavier than tellurium, r²SCAN's split-off energies were typically 5% under the measured ones (in Carrier and Wei, arXiv:cond-mat/0403409), while its gaps are usually too narrow, and its spin splittings have had only one test against measurement (Sakano et al., arXiv:1205.3005)."}, "notes": ["The bands, and so the gap, were made self-consistent with spin–orbit coupling, with no atom moved.", "The crystal has an inversion, which with time reversal keeps every level twofold, so no band's spins are split.", "Coordinates of k are in the reciprocal axes of the conventional cell.", "The remaining notes are on the crystal's structure and ground state.", "In a crystal of molecules, the gap in r²SCAN+rVV10 was typically 35 to 45% narrower than by G₀W₀ in our tests."], "structure": {"cell": {"a": 3.471, "b": 17.162, "c": 9.432, "beta": 98.93}, "sites": [["C", "4e", 0.0154, 0.0234, 0.4385], ["C", "4e", 0.4707, 0.168, 0.9202], ["H", "4e", 0.2226, 0.1709, 0.7111], ["H", "4e", 0.2335, 0.26, 0.803], ["H", "4e", 0.294, 0.6837, 0.3726], ["H", "4e", 0.2824, 0.5695, 0.4928], ["H", "4e", 0.4754, 0.7312, 0.963], ["H", "4e", 0.4402, 0.0593, 0.8326], ["O", "4e", 0.3804, 0.1306, 0.5514], ["N", "4e", 0.0288, 0.5679, 0.2748], ["N", "4e", 0.162, 0.121, 0.3085], ["N", "4e", 0.1236, 0.5077, 0.1988], ["N", "4e", 0.1941, 0.0939, 0.4433], ["N", "4e", 0.262, 0.2011, 0.8055], ["N", "4e", 0.3984, 0.7113, 0.4649], ["N", "4e", 0.4529, 0.5923, 0.5799]], "relaxed_in": "r²SCAN+rVV10", "starting_structure": "a measured one from the Crystallography Open Database"}, "values": {"r²SCAN_gap_without_the_coupling_eV": 3.54, "r²SCAN_gap_with_the_coupling_eV": 3.54, "valence_top_at": "zone-boundary point k = (0, 0.5, 0.5)", "conduction_bottom_at": "near k = (0.49, 0, −0.32)", "valence_spin_splitting_meV": 0, "valence_spin_splitting_coefficient_α_eV_Å": 0, "conduction_spin_splitting_meV": 0, "conduction_spin_splitting_coefficient_α_eV_Å": 0}, "ground_state": {"method": "r²SCAN+rVV10", "program": "dft", "energy_above_hull_meV_per_atom": 236, "magnetic_order": "none"}, "notes_on_the_results": {"notes": ["Without the coupling, neither edge is a threefold level that lies clear of the other bands, so no split-off energy is given.", "The remaining notes are on the crystal's structure and ground state.", "Its volume ends 5% smaller than in the measured structure from which it began. The calculation leaves out thermal and zero-point expansion."]}, "run_times": {"this_property": ["r²SCAN single point, 2 runs (64 atoms): 12 s (20 k-points) and 29 s (88 k-points) on 16 vCPUs (Intel Xeon).", "r²SCAN single point with band energies, 3 runs (64 atoms, 20 k-points): from 10 s (bands at 17 k-points) to 32 s (bands at 41 k-points) on 16 vCPUs, summing to 56 s.", "r²SCAN+SOC single point with band energies (64 atoms, 20 k-points, with a search for the band edges): 29 min on 16 vCPUs (AMD EPYC).", "Together these used 8.0 vCPU-hours."]}}